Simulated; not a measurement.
{"formula": "Y3AuSe2", "space_group": "Immm", "property": "optical response and colour of a metal", "method": {"name": "r²SCAN+rVV10", "program": "dft", "known_error": "In our tests on 21 metals, its reflectance near 633 nm missed the measured one by 4 percentage points in the median, but by 19 to 28 in copper, TiN and AuAl₂, and in an earlier test by 38 in VN."}, "notes": ["The spectrum is that of independent particles, without local fields or spin–orbit coupling. The free electrons' damping isn't calculated, but taken as 0.1 eV. The transitions between bands are smeared by 0.1 eV, and their lifetimes, which would smooth peaks and dips, are left out.", "A reflectance is a flat surface's at normal incidence, and the colour is that of its mirror reflection in daylight. They and ε are means over polarisations. The film is free-standing and has that mean ε, and the sunlight is AM1.5G. The sphere is far smaller than the wavelength, and a value for a range is a mean over photon energy. The dip is the lowest clear local minimum from 390 to 750 nm, and its place is only rough.", "The lowest plasmon is taken as the first energy at which ε₁ rises through zero with an ε₂ under 2, or under 5 if that zero is sharp. The strongest peak of energy loss can lie far higher. Over 8 eV ε₁ often grazes zero, so the plasmon can be many eV wide, and another zero could have counted. Its energy hasn't been tested against measurement."], "structure": {"cell": {"a": 3.983, "b": 5.845, "c": 12.649}, "sites": [["Y", "2a", 0, 0, 0], ["Y", "4i", 0, 0, 0.3361], ["Au", "2d", 0.5, 0, 0.5], ["Se", "4j", 0.5, 0, 0.1682]], "relaxed_in": "r²SCAN+rVV10", "starting_structure": "a calculated one from the Alexandria database"}, "values": {"unscreened_plasma_energy_of_free_electrons_eV": 3.16, "least_unscreened_plasma_energy_over_polarisations_eV": 2.56, "polarisation_of_plasmon_and_onset": "along a", "lowest_plasmon_eV": 12.03, "interband_onset_eV": null, "reflectance_percent": {"450 nm": 28, "550 nm": 41, "633 nm": 37, "650 nm": 37}, "permittivity_at_633_nm": {"ε1": 4.1, "ε2": 8.2}, "dip_in_reflectance": {"wavelength_nm": 410, "reflectance_percent": 24}, "interband_ε2": {"0.5 eV": 29, "0.75 eV": 16, "1 eV": 12, "1.25 eV": 9.4, "1.5 eV": 10, "2 eV": 8.4, "3 eV": 4.9, "5 eV": 5.3}, "colour_CIELAB": {"L*": 69, "a*": -6, "b*": 13, "C*": 14}, "sunlight_absorbed_by_an_opaque_piece_percent": 57, "daylight_through_a_10_nm_film_percent": 42, "width_of_hyperbolic_range_eV": 0.0, "absorption_of_a_small_sphere_in_water_um2_per_um3": {"400 to 700 nm": 22, "700 to 1350 nm": 11}, "mean_interband_ε2_from_800_to_2500_nm": 14}, "ground_state": {"method": "r²SCAN+rVV10", "program": "dft", "energy_above_hull_meV_per_atom": 45, "magnetic_order": "none"}, "notes_on_the_results": {"notes": ["The free electrons' plasma energy is 3.16 eV (3.9 along a, 2.9 along b and 2.6 along c). The plasmon is given for light polarised along a, where the crystal conducts best. That polarisation's ε₁ first rises through zero at 1.30 eV, but with an ε₂ of 6.4 that is too damped to count as a plasmon. The lowest zero that is sharp, or has little loss, is the plasmon at 12.03 eV.", "Up to 8 eV, the mean ε₂ of the transitions between bands has local peaks of 10 at 2.2 eV, 8.2 at 3.9 eV and 7.5 at 6.0 eV. For light polarised along a, the ε₂ of the transitions between bands is already over 1 at 0.3 eV, the lowest energy that is looked at, so no onset is given. A clear window, in which it stays under 1 just above the plasmon, is looked for only where the plasmon lies under 5 eV.", "At 633 nm, by axis, ε is 3.0 + 8.5i along a, 10 + 7.3i along b and −0.87 + 9.0i along c. Depending on the polarisation, it reflects 34% along a, 33% along b and 43% along c, a contrast of 9 points by the unrounded values.", "Between 0.5 and 5 eV, a small sphere of it in water absorbs with its most prominent peak at 2.61 eV, where its cross-section for each volume is 28 μm² per μm³ and ε is 0.73 + 5.3i for the polarisation that absorbs most. By 5 eV that cross-section has risen further, to 40. The sphere's plasmon needs ε₁ near −3.5 and a small ε₂.", "From 1.12 eV to 2.40 eV, ε₁ is negative for one polarisation and positive for another, and that is the widest of several such stretches. But to count as hyperbolic it has to be larger in size than ε₂ in both, and no such range is 0.05 eV wide. Within that stretch it comes nearest at 1.64 eV, where ε is 1.3 + 9.8i along a, 6.1 + 5.3i along b and −3.7 + 12i along c."]}, "run_times": {"this_property": ["r²SCAN+rVV10 single point with independent-particle optics (6 atoms, 432 k-points, 100 bands, k·p interpolation between the k-points): 70 s on 4 vCPUs (AMD EPYC)."]}}